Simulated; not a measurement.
{"formula": "Cu7As", "space_group": "Pmmn", "property": "relaxed structure and formation energy", "method": {"name": "r²SCAN+rVV10", "program": "dft", "known_error": "On layered crystals in our tests, it missed measured formation enthalpies by 0.08 eV per atom and volumes by 1.9% on average. Its competing phases and elements may have used any of our builds. Put on one zero, their energies agreed within 0.13 meV per atom in nine of ten, but about one magnetic run in fifty ended in another state."}, "notes": ["The hull is built from a list of measured and predicted phases of these elements, in the same method. Most of those were relaxed by a learned potential and then loosely by DFT, which in a few left the potential's cell as it was.", "In our tests the cohesive energies of 22 transition metals missed by 0.4 eV per atom on average, and a compound carries its elements' errors in proportion.", "The states at the Fermi level are averaged over about 0.1 eV.", "A label such as Cu1 counts that element's sites, in the structure's order.", "The formation energy is relative to fcc Cu and grey As.", "Our list of phases has no other structure of this formula, so none was compared."], "values": {"formation_energy_eV_per_atom": 0.04, "energy_above_hull_meV_per_atom": 40, "cohesive_energy_eV_per_atom": 3.96, "band_gap_eV": 0.0, "states_at_fermi_level_per_eV_per_atom": 0.3, "unenhanced_sommerfeld_coefficient_mJ_per_K2_per_mol_of_atoms": 0.72, "density_g_per_cm3": 8.63, "volume_Å3_per_atom": 12.51, "magnetic_order": "none", "dimensions_of_bonding": 2, "is_polar": false, "nearest_neighbours_Å": {"Cu–Cu": 2.49, "Cu–As": 2.55}, "neighbours": {"Cu1, Cu2, Cu3, Cu6 and Cu7": "12 Cu at 2.49 to 2.56 Å [cuboctahedron]", "Cu4": "7 Cu (1 at 2.55 and 6 at 2.56 Å) and 4 As at 2.55 Å", "Cu5": "11 Cu (1 at 2.49, 4 at 2.53 and 6 at 2.56 Å) and 1 As at 2.58 Å", "As": "5 Cu (4 at 2.55 and 1 at 2.58 Å) and 2 As at 2.56 Å"}, "lowest_mixture_of_other_formulas": [{"formula": "Cu", "share_of_atoms": 0.875}, {"formula": "As", "share_of_atoms": 0.125}], "energy_above_that_mixture_meV_per_atom": 40}, "measured": ["Measured on Cu7As (algodonite, orthorhombic): density 8.6 g/cm³."], "structure": {"origin_choice": 2, "cell": {"a": 2.558, "b": 3.587, "c": 21.802}, "sites": [["Cu", "2a", 0.25, 0.25, 0.0284], ["Cu", "2a", 0.25, 0.25, 0.1427], ["Cu", "2a", 0.25, 0.25, 0.2573], ["Cu", "2a", 0.25, 0.25, 0.3742], ["Cu", "2a", 0.25, 0.25, 0.6852], ["Cu", "2a", 0.25, 0.25, 0.7993], ["Cu", "2a", 0.25, 0.25, 0.9139], ["As", "2a", 0.25, 0.25, 0.567]], "relaxed_in": "r²SCAN+rVV10", "before_relaxation": {"source": "a calculated one from the Open Quantum Materials Database", "space_group": "Pmmn", "origin_choice": 2, "cell": {"a": 2.588, "b": 3.556, "c": 22.445}, "sites": [["Cu", "2a", 0.25, 0.25, 0.0286], ["Cu", "2a", 0.25, 0.25, 0.1433], ["Cu", "2a", 0.25, 0.25, 0.2578], ["Cu", "2a", 0.25, 0.25, 0.3744], ["Cu", "2a", 0.25, 0.25, 0.6849], ["Cu", "2a", 0.25, 0.25, 0.7991], ["Cu", "2a", 0.25, 0.25, 0.9138], ["As", "2a", 0.25, 0.25, 0.5651]]}}, "notes_on_the_results": {"notes": ["DFT reaches this structure both by itself and after a learned potential has taken the relaxation's first steps. No distortion of lower symmetry was looked for, except any that an order of spins or orbitals brings, so the crystal may be unstable against one.", "Through its 4 As, Cu4 shares edges with 4 Cu, and corners with 8 Cu (Cu–As–Cu 60 to 120°). Through its 1 As, Cu5 shares corners with 4 Cu (Cu–As–Cu 60°).", "The strongest bonds, judged by their lengths, form layers, and the shortest contact between those is As–As at 3.66 Å.", "No lower state came from starting with parallel spins."]}, "run_times": {"relaxation_and_ground_state": ["The learned potential PET-MAD, first guess at the structure, which DFT may not use (16 atoms): 14 s on 4 vCPUs (Intel Xeon).", "r²SCAN+rVV10 single point, 3 runs (16 atoms): from 15 s (160 k-points, light settings) to 41 s (50 k-points, spin-polarised) on 4 vCPUs, summing to 95 s.", "r²SCAN+rVV10 single point, 2 runs (16 atoms, 160 k-points, spin-polarised, light settings): 19 to 20 s each on 16 vCPUs (Intel Xeon).", "r²SCAN+rVV10 relaxation, 4 runs (16 atoms): from 18 s (72 k-points, 3 steps) to 67 s (448 k-points, 4 steps) on 16 vCPUs (Intel Xeon), summing to 2.3 min.", "r²SCAN+rVV10 single point with band energies (16 atoms, 216 k-points, bands at 237 k-points): 34 s on 16 vCPUs (Intel Xeon).", "Together these used 63 vCPU-minutes."]}}